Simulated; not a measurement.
{"formula": "KZr2(AsO4)3", "space_group": "R-3c", "property": "dielectric response", "method": {"name": "r²SCAN perturbation theory, at 0 K", "program": "dft", "known_error": "In our tests against measurements, in r²SCAN, electronic permittivities under 5, in transition metals' compounds, were typically 10% off (4 crystals), and static ones under 20 were 4% off (85, mostly measured at room temperature)."}, "notes": ["The indices and the reflectance, at normal incidence, hold well below the gap and above the vibrations, and the polarisability is by Clausius and Mossotti's relation. A single permittivity is a mean over directions, and the single index and the reflectance follow from the mean electronic permittivity. The principal indices are listed lowest first, and the birefringence is their spread.", "Tensors have x along a and y in the plane of a and b, and a Born tensor is that of the atom at its site's listed position, with a row for each direction of the field. An element's sites are numbered in the structure's order.", "The listed frequencies are harmonic, at Γ and transverse, with each degenerate set given once. Stability away from Γ wasn't calculated.", "The remaining notes are on the crystal's structure and ground state.", "The gap in r²SCAN is typically 20 to 30% too narrow, by our tests."], "caution": "Some of these results are doubtful; see the notes after them.", "values": {"static_permittivity": 10.3, "electronic_permittivity": 2.99, "ionic_permittivity": 7.31, "refractive_index": 1.73, "principal_refractive_indices": [1.727, 1.727, 1.737], "birefringence": 0.01, "reflectance_below_the_gap": 0.072, "electronic_polarisability_Å3_per_formula_unit": 28.1, "static_permittivity_tensor": [[10.5, 0, 0], [0, 10.5, 0], [0, 0, 9.81]], "electronic_permittivity_tensor": [[2.98, 0, 0], [0, 2.98, 0], [0, 0, 3.02]], "born_charges_e": [{"site": "K", "mean": 1.23, "tensor": [[1.13, 0.01, 0], [-0.01, 1.13, 0], [0, 0, 1.45]]}, {"site": "Zr", "mean": 5.84, "tensor": [[5.73, -0.27, 0], [0.27, 5.73, 0], [0, 0, 6.06]]}, {"site": "As", "mean": 4.12, "tensor": [[4.47, 0, 0], [0, 3.97, -0.4], [0, -0.88, 3.93]]}, {"site": "O1", "mean": -2.18, "tensor": [[-1.43, 0.81, 0.44], [0.87, -3.23, -1.07], [0.53, -1.1, -1.87]]}, {"site": "O2", "mean": -2.04, "tensor": [[-1.47, 0.69, 0.67], [0.61, -2.29, -1.18], [0.57, -1.19, -2.36]]}], "infrared_active_frequencies_cm-1": [57, 71, 79, 115, 123, 130, 169, 186, 208, 218, 220, 246, 268, 273, 284, 337, 358, 371, 386, 447, 483, 817, 832, 834, 845, 941, 1003], "permittivity_that_each_adds": [0.06, 0.83, 0.04, 0.05, 0.04, 0.35, 0.19, 0.17, 0.02, 0.24, 0.4, 0.03, 2.38, 1.15, 0.17, 0.01, 0.03, 0.03, 0.01, 0.12, 0.01, 0.64, 0.28, 0.04, 0.02, 0.0, 0.01], "other_optical_frequencies_cm-1": [22, 44, 103, 108, 110, 119, 120, 121, 127, 160, 161, 169, 215, 215, 233, 248, 252, 258, 287, 311, 314, 341, 349, 350, 356, 370, 373, 377, 391, 419, 427, 457, 501, 820, 832, 838, 846, 847, 941, 946, 974, 1004, 1009], "highest_polar_longitudinal_frequency_cm-1": 1020}, "structure": {"cell": {"a": 9.134, "c": 24.494}, "sites": [["K", "6b", 0, 0, 0], ["Zr", "12c", 0, 0, 0.1471], ["As", "18e", 0.2849, 0, 0.25], ["O", "36f", 0.0279, 0.191, 0.9063], ["O", "36f", 0.0411, 0.2038, 0.1946]], "relaxed_in": "r²SCAN", "starting_structure": "a calculated one from the Materials Project"}, "ground_state": {"method": "r²SCAN", "program": "dft", "energy_above_hull_meV_per_atom": 0, "magnetic_order": "none"}, "notes_on_the_results": {"notes": ["Of the 7.31 that the ions add to the mean permittivity, 2.38 comes from the vibration at 268 cm⁻¹ (kinetic energy 65% O and 32% Zr), 1.15 from that at 273 cm⁻¹ (85% O and 12% Zr) and 0.83 from that at 71 cm⁻¹ (92% K). The polar vibrations' mean frequency, weighted by what each adds and taken over inverse squares, is 161 cm⁻¹. That leaves out those under 71 cm⁻¹, which together add only 0.06.", "The lowest optical vibration's kinetic energy is 98% O, and the highest one's 87% O and 13% As.", "The lowest vibration at Γ, at 22 cm⁻¹, is too near zero to tell whether the crystal would distort.", "The structure's symmetry forbids piezoelectricity."]}, "run_times": {"this_property": ["r²SCAN DFPT Γ-point phonons, permittivity and Born charges with their ground state (36 atoms, 16 k-points, further k-points of its own for the field's response): 77 s on 16 vCPUs (AMD EPYC)."]}}